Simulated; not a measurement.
{"step": "CH3CH(CH3)NC(CH3)O* → CH3C(CH3)NC(CH3)O* + H*", "face": "Cu(111)", "about": "Part of a network of reactions for the thermal atomic layer deposition of Cu on itself. The slab was cut from the crystal at rev-vdW-DF2's lattice (a = 3.608 Å), and is 6.2 Å thick, with its lowest 50% of atoms held. In rev-vdW-DF2's tests of this slab with Cl, CO and an adatom, a finer k-mesh than the energies' moved an energy of adsorption by up to 0.02 eV (1.4%), a wider cell (where the site was the same) by 0.03 eV (2.2%), and more held layers by 0.04 eV (3.0%), where the percentages are of those energies' mean size.", "method": "Plane-wave PAW DFT in our DFT code. rev-vdW-DF2 made the structures and vibrations, from starts that learned potentials proposed, and r²SCAN+rVV10, optB88-vdW and RPBE are single points on those structures. optB88-vdW is close kin to rev-vdW-DF2, so their agreement shows little, and RPBE has no dispersion, so it binds large fragments too weakly. A star marks what is adsorbed. Each fragment is alone in its cell on a clean face, where a film that grows is crowded and rough. Energies are electronic, with no zero-point energy unless they say so. The slab is Cu64, with its lowest 32 atoms held, in a cell of 0.90 nm² by 25 Å, with a dipole correction. Its k-mesh is 2×2 shifted for structures and 4×4 shifted for energies, which are extrapolated from a Gaussian smearing of 0.2 eV. Each energy had a search for lower electronic states. rev-vdW-DF2's also tested for a magnet, and the other methods have spin only where it found one. Wavenumbers are with the slab held still, so by the reduced mass the stretch of a bond to one of its atoms is too low, by up to about half where that atom is much the lighter. Reactants and products are each at their lowest found, and apart, from runs that aren't among those timed here. Atoms count as bonded within 1.22 times the sum of their covalent radii plus 0.1 Å, and hollows of different stacking aren't told apart.", "search": "The learned potential PET-MAD began 18 scans and 40 guesses with the bonds half made, and refined the lowest, which it also tried at 24 other places. Another learned potential climbed from 32 copies of the lowest tops. DFT tried 4 of the lowest paths, and a lower one may exist. Moves between sites and conformers are taken to be faster than the step. One calculator jumped between all these structures, which is the likely cause of any warning on its trajectory's energy.", "known_errors": ["Against 15 barriers of small molecules on Ru, Rh, Ir and NiAl, derived from measurements (three are those of functionals that match molecular beams, one of them RPBE), the mean absolute error was 0.41 eV (46% of the mean size) in rev-vdW-DF2, 0.50 (55%) in r²SCAN+rVV10, 0.35 (39%) in optB88-vdW and 0.16 (18%) in RPBE. On average rev-vdW-DF2 put the 7 from the gas 0.56 eV (77%) too low, the 5 splittings on the surface 0.29 eV (31%) too low and the 3 recombinations 0.28 eV (22%) too high. In rev-vdW-DF2, 29 differences between them of over 0.2 eV (0.87 on average) were 58% off, and 86% had the right sign. So rev-vdW-DF2 missed our pass mark (0.2 eV and 25%, with differences under 50% off and 85% right in sign). RPBE met it. Trends between faces are barely tested. No measured case had a halogen, a precursor or a large ligand, or was on Mo or a silicide.", "A random 162 steps were searched again on PET-MAD alone, about three times as hard and from another seed. In rev-vdW-DF2 its top was over 0.1 eV lower (about 14% of a typical barrier) in 24, and that much higher in 11. Only 10 of the lower ones were converged saddles that lead to the products, and those were at most 0.5 eV lower.", "As a test of the program alone, VASP made r²SCAN+rVV10 single points on the same structures for 1099 steps of smaller fragments without spin. Its barriers differed from our DFT code's by a mean 0.004 eV (0.6% of their mean size), and by at most 0.03."], "outcome": "The top is a saddle that was converged on DFT's forces, with a negative curvature along its mode. DFT relaxations from its two sides gave the structures before and after it. Those could stop at 0.05 eV/Å, so either may be a shelf and no true minimum.", "top_above_the_reactants_eV": {"rev-vdW-DF2": 1.3, "r²SCAN+rVV10": 1.39, "optB88-vdW": 1.36, "RPBE": 1.35, "range": "0.09 eV, 7% of their mean size (0.09 eV without RPBE)"}, "reaction_energy_eV": {"rev-vdW-DF2": 0.85, "r²SCAN+rVV10": 0.76, "optB88-vdW": 0.94, "RPBE": 1.12, "range": "0.36 eV, 39% of their mean size (0.18 eV without RPBE)", "signs": "agree"}, "rates": {"about": "By transition-state theory, at kT/h over the highest in free energy of the top and the two sides, with no tunnelling, diffusion or count of equivalent paths. Where two fragments meet, a constant is per site, and is to be multiplied by both coverages. The adsorbate's atoms vibrate harmonically on a rigid slab, with imaginary modes and those under 50 cm⁻¹ raised to that, which understates the entropy of what is loosely bound.", "°C": [200, 300, 400], "forward": {"rev-vdW-DF2_zero_point_change_to_the_top_eV": -0.21, "rev-vdW-DF2_prefactor_over_the_top_at_300_°C_per_s": "7.9e+12", "log10_rate_constant_per_s": {"rev-vdW-DF2": [1.2, 3.3, 4.8], "r²SCAN+rVV10": [0.2, 2.5, 4.1], "optB88-vdW": [0.6, 2.8, 4.4], "RPBE": [0.6, 2.9, 4.4], "range": [1.0, 0.8, 0.7], "range_without_RPBE": [1.0, 0.8, 0.7]}}, "backward": {"rev-vdW-DF2_zero_point_change_to_the_top_eV": -0.04, "rev-vdW-DF2_prefactor_over_the_top_at_300_°C_per_s": "4.9e+13", "log10_rate_constant_per_s": {"rev-vdW-DF2": [9.2, 10.1, 10.7], "r²SCAN+rVV10": [7.3, 8.5, 9.3], "optB88-vdW": [9.6, 10.4, 10.9], "RPBE": [11.6, 12.0, 12.3], "range": [4.3, 3.5, 3.0], "range_without_RPBE": [2.3, 1.9, 1.6]}}}, "in_rev-vdW-DF2": {"apart": {"CH3CH(CH3)NC(CH3)O*": "O to 2 Cu; N to 1 Cu", "CH3C(CH3)NC(CH3)O*": "C to 1 Cu; N to 2 Cu; O to 1 Cu", "H*": "H to 3 Cu"}, "along_the_path": {"before": {"eV_against_the_top_on_the_structures_mesh": -1.25, "parting_C8–H9_Å": 1.11, "bonded": "O to 1 Cu; N to 1 Cu"}, "top": {"eV_against_the_top_on_the_structures_mesh": 0.0, "parting_C8–H9_Å": 2.01, "bonded": "O to 1 Cu; N to 1 Cu; H to 2 Cu"}, "after": {"eV_against_the_top_on_the_structures_mesh": -0.35, "parting_C8–H9_Å": 4.12, "bonded": "O to 1 Cu; H to 3 Cu"}}, "at_the_top": {"bonds_to_the_slab_Å": {"O6–Cu(s)": [2.0], "N7–Cu(s)": [2.06], "H9–Cu(s)": [1.71, 1.74]}, "own_bonds_Å": {"C1–C5": 1.51, "C5–O6": 1.27, "C5–N7": 1.34, "N7–C8": 1.37, "C8–C10": 1.5, "C8–C14": 1.5}, "bader_charge_e": -0.56, "bader_charges_e": {"C1": 0.02, "C5": 1.3, "O6": -1.14, "N7": -1.2, "C8": 0.45, "C10": 0.02, "C14": 0.02}, "work_function_eV": {"clean": 5.02, "with_it": 3.68}, "d_band_centre_of_the_bonded_atoms_when_clean_eV": -2.44, "largest_move_of_a_slab_atom_Å": 0.13, "wavenumbers_cm-1": "608i 28 48 63 117 129 151 154 166 204 211 232 261 348 398 465 534 578 588 744 878 889 921 947 991 1006 1009 1040 1105 1216 1259 1337 1341 1345 1380 1397 1405 1413 1419 1429 1440 1474 2859 2891 2953 2957 2973 3011 3017 3024 3056", "structure_Å": "C1 0.00 0.00 4.20; H2 -0.88 0.64 4.38; H3 -0.13 -0.92 4.78; H4 0.89 0.54 4.55; C5 0.15 -0.26 2.72; O6 0.88 0.55 2.09; N7 -0.41 -1.34 2.15; C8 -1.37 -2.14 2.71; H9 -2.37 -2.81 1.10; C10 -0.97 -3.53 3.11; H11 -0.18 -3.93 2.46; H12 -1.82 -4.22 3.13; H13 -0.56 -3.48 4.14; C14 -2.59 -1.56 3.36; H15 -3.44 -2.24 3.27; H16 -2.86 -0.59 2.90; H17 -2.41 -1.40 4.44; Cu(s) 1.11 0.66 0.10; Cu(s) -0.13 -1.57 0.13; Cu(s) -1.47 -3.79 -0.03; Cu(s) -2.75 -1.57 -0.01"}}, "run_times": ["a search for a fragment's poses with the learned potential PET-MAD (81 atoms): 797 s on 16 vCPUs (AMD EPYC).", "a search for a step's saddles with the learned potential PET-MAD (81 atoms): 1,632 s on 16 vCPUs (AMD EPYC).", "rev-vdW-DF2 search for a saddle and its ends in our DFT code, with the learned potential PET-MAD choosing the steps, 2 runs (81 atoms): 727 to 757 s each on 16 vCPUs (AMD EPYC, Intel Xeon).", "rev-vdW-DF2 relaxation of a slab in our DFT code (64 atoms): 33 s on 16 vCPUs (AMD EPYC).", "rev-vdW-DF2 single point on a slab in our DFT code, with a search for lower electronic states, 3 runs (64 to 81 atoms): 22 to 604 s each on 16 vCPUs (AMD EPYC).", "r²SCAN+rVV10 single point on a slab in our DFT code, with a search for lower electronic states, 2 runs (64 to 81 atoms): 157 to 210 s each on 16 vCPUs (AMD EPYC).", "optB88-vdW single point on a slab in our DFT code, with a search for lower electronic states, 2 runs (64 to 81 atoms): 68 to 73 s each on 16 vCPUs (Intel Xeon).", "RPBE single point on a slab in our DFT code, with a search for lower electronic states, 2 runs (64 to 81 atoms): 50 to 86 s each on 16 vCPUs (AMD EPYC).", "searches for saddles and their ends with a learned potential, and not DFT (81 atoms): 27 s on one shared H100.", "rev-vdW-DF2 force constants of an adsorbate by finite differences in our DFT code, 3 runs (81 atoms): 344 to 961 s each on 16 vCPUs (AMD EPYC, Intel Xeon)."]}